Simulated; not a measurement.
{"formula": "Be2PN3", "space_group": "Cmc2_1", "property": "point defect", "of": {"defect": "N vacancy", "site": ["N", "8b", 0.16, 0.1733, 0.3794]}, "method": {"name": "r²SCAN supercell at one k-point, searched from several starting structures in PBEsol, corrected for its size, and set against HSE06's band edges", "program": "VASP 6.6.1, with our DFT code for the band edges and the permittivity, and pydefect 0.10.1 for the correction", "known_error": "Seven anion vacancies' levels were 0.6 eV from measured ones on average; formation energies were 0.5 eV off for Schottky and Frenkel pairs, nearly all in halides, and a like calculation of neutral oxygen vacancies was 0.8 eV off."}, "notes": ["The remaining notes are on the crystal's structure and ground state.", "The gap in r²SCAN is typically 20 to 30% too narrow, by our tests."], "values": {"host_band_gap_eV": 6.33, "stable_charges": [3, 2, 1, -1, -3], "further_charges_may_be_stable": true, "transition_levels": [{"charges": "+3/+2", "above_valence_band_eV": 0.55, "below_conduction_band_eV": 5.78}, {"charges": "+2/+1", "above_valence_band_eV": 0.9, "below_conduction_band_eV": 5.42}, {"charges": "+1/-1", "above_valence_band_eV": 4.64, "below_conduction_band_eV": 1.68}, {"charges": "-1/-3", "above_valence_band_eV": 5.01, "below_conduction_band_eV": 1.32}], "formation_energy_with_fermi_level_at_valence_band_top_eV": {"+3": -2.33, "+2": -1.78, "+1": -0.88, "0": 3.93, "-1": 8.41, "-2": 13.45, "-3": 18.44}, "formation_energy_with_fermi_level_in_mid_gap_eV": 2.29, "growth_for_these_energies": {"favours_the_defect": "most", "chemical_potentials_from_elements_at_0_K_eV": {"N": -1.68}, "in_equilibrium_with": ["solid Be₃N₂ from the Materials Project", "solid BeP₂ from the Materials Project"]}, "opposite_growth": {"chemical_potentials_from_elements_at_0_K_eV": {"N": -1.03}, "in_equilibrium_with": ["N₂ gas at 1000 K and 1 bar"], "adds_to_formation_energy_eV": 0.65}, "unpaired_electrons": {"+3": 0, "+2": 1, "+1": 0, "-1": 0, "-3": 0}, "capture_of_a_carrier": {"charge_before": -1, "captures": "hole", "zero_phonon_line_eV": 4.49, "relaxation_energy_eV": 1.17, "mean_phonon_energy_meV": 78, "huang_rhys_factor": 15.1, "classical_barrier_to_nonradiative_capture_eV": 2.34, "emission_peak_if_radiative_eV": 3.31, "emission_width_at_300_K_eV": 0.75}}, "structure": {"cell": {"a": 8.428, "b": 4.873, "c": 4.564}, "sites": [["Be", "8b", 0.1714, 0.1613, 0], ["P", "4a", 0, 0.3236, 0.484], ["N", "4a", 0, 0.3509, 0.8554], ["N", "8b", 0.16, 0.1733, 0.3794]], "relaxed_in": "r²SCAN", "starting_structure": "a calculated one, made by putting other elements into a structure from the Materials Project or the Crystallography Open Database and relaxing it with the learned potential PET-OMat"}, "ground_state": {"method": "r²SCAN", "program": "our DFT code", "energy_above_hull_meV_per_atom": 0, "magnetic_order": "none"}, "notes_on_the_results": {"notes": ["Charges from +3 to −3 were calculated, in a supercell of 96 atoms whose images lie 9.7 Å apart. There, at one mean-value k-point, away from Γ, VASP relaxed 20 defect structures with PBEsol, and then, with r²SCAN, the best at each charge that the defect held. A relaxation stops, often at its first step in the second functional, once it is predicted to gain under 4 meV more in the first or 8 meV in the second, and that gain is counted. One that runs out of steps may have up to 50 meV left. The size correction (after Kumagai and Oba) uses a static permittivity of 8.3 to 9.4 by axis. Of two sites it is on the one that is lowest at a charge of +3, by 1.08 eV in PBEsol. Its other charges were started only there, and on another site its levels may differ.", "Aligned by the mean electrostatic potential, HSE06's valence-band top lies 0.71 eV below r²SCAN's, and its conduction-band bottom 0.08 eV above r²SCAN's, whose gap is 5.53 eV with the supercell's settings. Unless it is said below, a deep level stays put while those edges move, so its depth changes by that edge's shift.", "The level (+1/−1) takes more than one electron at once (negative U), and there the charge 0 lies 0.16 eV higher. The level (−1/−3) takes more than one electron at once, but there the charge −2 lies 0.02 eV higher, so near that a negative U isn't shown.", "At a charge of +3, its nearest P (at first 1.61 Å away) moves about 0.45 Å outwards, and its 3 nearest Be (at first 1.73 Å away) move by 0.4 to 0.6 Å outwards. At a charge of +2, with one unpaired electron and 67% of the atoms' spin on one P and two N, its nearest P (at first 1.61 Å away) moves about 0.1 Å outwards, and its 3 nearest Be (at first 1.73 Å away) move by 0.3 to 0.6 Å outwards. At a charge of +1, its nearest P (at first 1.61 Å away) moves about 0.1 Å inwards, and its 3 nearest Be (at first 1.73 Å away) move about 0.3 Å outwards. At a charge of −1, its nearest P (at first 1.61 Å away) moves about 0.45 Å inwards, and its 3 nearest Be (at first 1.73 Å away) move about 0.15 Å outwards. At a charge of −3, one P atom nearby moves 1.1 Å towards the site, and then has 1 N at 1.88 Å and 3 Be at 2.02 to 2.13 Å.", "At a charge of −1 the defect can capture a hole from the valence-band top, which frees 4.49 eV. The atoms then move, by 2.0 amu^½ Å in mass-weighted distance, and give 1.17 eV to phonons, so the emission peaks at 3.31 eV. Of that relaxation, 0.25 eV is the correction for the cell's size, mostly for the ions' polarisation beyond it. The motion and its forces are only those within the cell. By the forces that set off that motion, the phonons' mean energy is 78 meV, and so the Huang–Rhys factor is 15. That makes the band 0.71 eV wide at half its height in the cold, and 0.75 eV at 300 K. The two states' parabolas cross 2.3 eV up, which is the classical barrier to capture without light. Any error in HSE06's gap passes into these energies. This capture is at the level (0/−1), 4.49 eV above the valence-band top and 1.84 eV below the conduction-band bottom. That isn't among the levels above, since the state at a charge of 0 misses being stable by 0.16 eV where it comes nearest. In that state, with one unpaired electron and 53% of the atoms' spin on one P and one N, its nearest P (at first 1.61 Å away) moves about 0.3 Å inwards, and its 3 nearest Be (at first 1.73 Å away) move by 0.1 to 0.3 Å outwards. Stiff modes rule the phonons' mean energy, so the Huang–Rhys factor is a lower bound. In our tests in GaN, this method's emission peaks were 0.15 to 0.9 eV too low.", "A separate search, for the crystal's doping limits or its neutral vacancies, which our DFT code relaxed from a learned potential's guesses, found this defect lower, with a formation energy at the valence-band top of 2.94 eV at a charge of 0, 7.00 eV at −1 and 13.13 eV at −2, though perhaps on another site. So a stable charge or a level may be missing or wrong here.", "N₂ is taken as no richer than at 1000 K and 1 bar, and all else is at 0 K. With the Fermi level less than 0.89 eV above the valence-band top, or less than 0.18 eV below the conduction-band bottom, its energy is below zero, so it would form until it had pushed the Fermi level back.", "The size correction reaches 2.5 eV, so the energy at a charge of +3 and −3 is less sure. The level (+3/+2) lies inside r²SCAN's own valence band, and would leave the gap if it moved with that edge to HSE06's. Only the nearest neighbours are listed, so longer bonds may be left out. HSE06 often makes so wide a gap too narrow, by a few tenths of an eV or, in the widest, by over 2 eV, so levels may lie further from one edge or both than is given, and one just inside the true gap may be missed. The edges' error also passes into the formation energies of charged states, and of those with a shallow or localised carrier."]}, "run_times": {"this_property": ["Our DFT code, r²SCAN single point (12 atoms, 90 k-points): 3 s on 4 vCPUs (AMD EPYC 9R45).", "Our DFT code, HSE06 single point with band energies (12 atoms, 64 k-points, bands at 4 k-points): 15 s on 16 vCPUs (AMD EPYC).", "Our DFT code, r²SCAN single point with band energies (12 atoms, 216 k-points, bands at 4 k-points): 4 s on 4 vCPUs (AMD EPYC 9R45).", "Our DFT code, r²SCAN DFPT Γ-point phonons, permittivity and Born charges with their ground state (12 atoms, 90 k-points, further k-points of its own for the field's response): 14 s on 16 vCPUs (AMD EPYC).", "pydefect, finite-size charge corrections, 24 runs: 2 to 3 s each on 4 vCPUs, summing to 49 s.", "Its runs, timed or not, include those on the perfect crystal, and any on an element, but not those behind its hull of competing phases."]}}